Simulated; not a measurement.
{"formula": "Ga2AlCrS6", "space_group": "C2/c", "property": "magnetic ground state among collinear orders", "method": {"name": "r²SCAN", "program": "dft", "known_error": "On insulators without a U in our tests, it told rightly whether a magnet has a net moment or is an antiferromagnet in 124 of 135, missed measured ordered moments by 0.4 μB on average, and gave an order to 9 of 22 that really have none. Its competing phases and elements may have used one too. Put on one zero, their energies agreed within 0.13 meV per atom in nine of ten, but about one magnetic run in fifty ended in another state."}, "notes": ["The moments are spins alone, and a site's is that within a sphere whose radius is about 0.4 of its atom's shortest bond.", "A label such as S1 counts that element's sites, in the structure's order."], "caution": "Some of these results are doubtful; see the notes after them.", "structure": {"cell": {"a": 11.611, "b": 10.672, "c": 6.2, "beta": 100.48}, "sites": [["Ga", "8f", 0.1836, 0.0939, 0.3001], ["Al", "4e", 0, 0.7604, 0.25], ["Cr", "4e", 0, 0.4113, 0.25], ["S", "8f", 0.1099, 0.413, 0.6221], ["S", "8f", 0.1199, 0.2649, 0.1018], ["S", "8f", 0.1282, 0.0893, 0.63]], "relaxed_in": "r²SCAN", "starting_structure": "a calculated one from the Alexandria database"}, "values": {"magnetic_order": "antiferromagnetic", "kind_of_order_is_decided_in_this_method": true, "net_moment_μB_per_formula_unit": 0.0, "site_moments_μB": {"Cr": [2.73, -2.73], "S1": [0.05, -0.05]}, "list_of_orders": [{"order": "the ground state's order (spins opposed in none of the Cr–Cr pairs at 3.63 Å and all at 6.97 Å)", "energy_meV_per_magnetic_atom": -1.7}, {"order": "spins opposed in none of the Cr–Cr pairs at 3.63 Å and half at 6.97 Å", "energy_meV_per_magnetic_atom": -1.0}, {"order": "parallel spins", "energy_meV_per_magnetic_atom": 0}, {"order": "spins opposed in half of the Cr–Cr pairs at 3.63 Å and all at 6.97 Å", "energy_meV_per_magnetic_atom": 3.0}, {"order": "spins opposed in all of the Cr–Cr pairs at 3.63 Å and all at 6.97 Å", "energy_meV_per_magnetic_atom": 12.2}]}, "ground_state": {"method": "r²SCAN", "program": "dft", "energy_above_hull_meV_per_atom": 40}, "notes_on_the_results": {"notes": ["By their coarse meshes of k-points, the list's energies can be several meV off.", "Spins are parallel out to 6.20 Å, and opposed in all of the Cr–Cr pairs at 6.97 Å and in all at 7.86 Å. The spins form alternating (100) layers, 5.7 Å apart.", "This is the lowest state found from ten collinear starts. The list's distances and energies, per Cr, are from rougher runs with fewer k-points, on the structure relaxed from parallel spins. With the full k-points, and relaxed only where that promised a gain, this state lies 1.7 meV per Cr below parallel spins. Relaxing this order promised next to no gain, so its structure is the one to which the parallel start relaxed. The list leaves out further states, from +4.2 up.", "Without a U, the gap in r²SCAN of a compound with moments on an open d shell can be several times too narrow."]}}